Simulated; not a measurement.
{"formula": "AgPt2F11", "space_group": "I4/mcm", "property": "magnetic ordering temperature, exchange couplings and magnons", "method": {"name": "r²SCAN linear response, with a classical Monte Carlo", "program": "The DFT code and UppASD 6.0.2"}, "notes": ["These values belong to the calculated collinear order, which may well not be the real one, and another order would have others.", "The spins are turned slightly, with all the electrons free to relax, and the energy is mapped on E = −Σ J e·e over pairs of unit vectors, so a positive J favours parallel spins.", "The Curie–Weiss temperature is much rougher than an ordering temperature, and can have the wrong sign where couplings compete.", "A coupling's neighbours are the number of such pairs that an atom of its first site has, on average.", "An element's sites are numbered as they come in the structure.", "The values leave out spin–orbit coupling.", "The remaining notes are on the crystal's structure and ground state.", "Without a U, r²SCAN can turn an insulating oxide or halide with moments into a metal.", "The magnetic orders were compared without spin–orbit coupling, which is strong on Pt, and can change which is lowest.", "r²SCAN can give a metal moments that are too large, or that the real one lacks, and can choose the wrong order."], "caution": "Some of these results are doubtful; see the notes after them.", "structure": {"cell": {"a": 8.946, "c": 10.196}, "sites": [["Ag", "4a", 0, 0, 0.25], ["Pt", "8h", 0.1603, 0.6603, 0], ["F", "4d", 0, 0.5, 0], ["F", "8h", 0.3069, 0.8069, 0], ["F", "32m", 0.0566, 0.232, 0.3678]], "relaxed_in": "r²SCAN", "starting_structure": "a calculated one from the Alexandria database"}, "values": {"curie_temperature_K": 97, "mean_field_temperature_K": 117, "curie_weiss_temperature_K": 117, "model_keeps_the_order": true, "magnon_bandwidth_meV": 81, "spin_wave_stiffness_meV_Å2": 336, "exchange_stiffness_pJ_per_m": 1.3, "mean_spins_with_what_they_induce_μB": {"Pt": 1.0}, "chief_couplings": [{"pair": "Pt–Pt", "distance_Å": 4.06, "neighbours": 1, "J_meV": 4.97}, {"pair": "Pt–Pt", "distance_Å": 4.75, "neighbours": 4, "J_meV": 2.24}, {"pair": "Pt–Pt", "distance_Å": 5.58, "neighbours": 2, "J_meV": 0.63}, {"pair": "Pt–Pt", "distance_Å": 5.85, "neighbours": 4, "J_meV": 1.8}, {"pair": "Pt–Pt", "distance_Å": 6.72, "neighbours": 2, "J_meV": 1.39}, {"pair": "Pt–Pt", "distance_Å": 7.93, "neighbours": 4, "J_meV": 0.87}]}, "ground_state": {"method": "r²SCAN", "program": "dft", "energy_above_hull_meV_per_atom": 59, "magnetic_order": "ferromagnetic"}, "notes_on_the_results": {"notes": ["An oxide or a halide without a gap is often a false metal, whose couplings can be far from the real crystal's.", "In this calculation it is a metal. The moments on Ag (0.23 μB) and F3 (0.10 μB) count as induced, and not as spins. Induced moments are by Hirshfeld's partitioning.", "All of one atom's couplings add up to: Pt +30.3 meV. The model fades them out between 12 and 24 Å, and each sum is of the faded ones, though the chief couplings are given whole.", "In the model this order is stable against every small turn, so no spiral, canting or other order lies lower.", "Moments this small change their size as they turn, which the model leaves out, so the temperatures may be wrong by a factor of two or more.", "The magnons are from linear spin-wave theory without anisotropy. The higher magnons would be broadened by the electrons' spin flips. The model holds these small moments at a fixed size, so its magnons may be far off.", "The response is on a k-mesh of 216 points, with a smearing of 0.1 eV.", "A metal's distant couplings converge slowly. In our test on 142 metals of up to 16 atoms, by the force theorem, a k-mesh 1.5 times as fine, with the couplings faded out by 36 Å, changed the mean-field temperature by a median 1%. It changed those stiffnesses and magnon speeds that we would give as values by a median 3%, and one in ten by over 14%, and it reversed the order's stability against small turns in 9 of the metals.", "The remaining notes are on the crystal's structure and ground state.", "The crystal's relaxation began in space group Ibam with 28 atoms in the primitive cell, and ended within 0.03 Å of the higher symmetry of space group I4/mcm.", "The ground state's Fermi level lies about 0.2 eV below a gap of about 1.7 eV, with 4 holes between them for every 28 atoms.", "Spin–orbit coupling takes the ground state's largest spin moment from 0.32 to 0.20 μB."]}, "run_times": {"this_property": ["r²SCAN single point (28 atoms, 45 k-points, spin-polarised, light settings): 13 s on 16 vCPUs (AMD EPYC).", "r²SCAN single point with exchange couplings (28 atoms, 6×6×6 k-mesh, spin-polarised): 10 min on 16 vCPUs (Intel Xeon).", "UppASD, classical Heisenberg Monte Carlo temperature scan with the model's ground state and spin waves (4 spins and 1,176 couplings per cell, supercells of some thousands of spins): 2.8 min on 2 vCPUs (Intel Xeon).", "Together these used 2.8 vCPU-hours."]}}